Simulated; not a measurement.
{"material": "5 layers of WSe₂, stacked as AbA BcB AbA CaC AcA", "series": ["5 layers of WSe₂: the stacking changes"], "method": "Plane-wave PAW DFT in VASP, with static nuclei and a dipole correction, for a free-standing stack. It's relaxed in r²SCAN+rVV10 at 380 eV and 12×12 k-points, and again in each of rev-vdW-DF2, optB86b-vdW and LDA, on that method's own lattice. The lattice is the lone layer's. HSE06-D3(BJ) gives single points on the r²SCAN+rVV10 structures, at 350 eV and 6×6 k-points. Levels are generalised Kohn–Sham ones, on the mesh and the lines of symmetry, or for HSE06 on its mesh and at the main method's edges and valleys. Spin–orbit coupling is left out unless it's named, and starts with spin were tried in r²SCAN+rVV10. Each layer's type of structure is assumed, and it may never have been made in that form. The stacking is chosen, and keeps its threefold symmetry. It needn't be the lowest. The FFT grids are set by hand, so that compared runs share them, and VASP warns wherever one is under its accurate size.", "definitions": "A stacking's letters are its planes' sites from the bottom, with capitals for the anions and a space between layers. Two layers are parallel if the sites run the same way from the first plane of each to its second. The binding energy is against the layers alone on the same lattice, per area of one interface, and a spacing is between the facing planes of atoms. The potential's step is the electrostatic potential in the vacuum above less that below, and so is positive where the dipole points up. An electron's vacuum level is that much higher below than above. The polarisation is the dipole per area, which is ε₀ times the step. The moved electrons are those that cross the middle of a gap as the layers are put together.", "known_errors": ["Against measurements, r²SCAN+rVV10's mean absolute error, as a share of their mean, is 16% for the steps of BN's and four dichalcogenides' parallel stacks of 2 to 6 layers (chiefly Wang et al., arXiv:2108.07659, and Cao et al., arXiv:2407.20303; 14 values, mostly too low; 18% in changes between like cases, with 13 of 16 the right way; mark met); 0.3% for hexagonal layers' lattice constants, against their bulk crystals' (11 values, mostly too high; 2.2% in changes between like cases, with 53 of 53 the right way; mark met); 1.6% for the distances between layers' middles, against their bulk crystals' (13 values, mostly too high; 3.4% in changes between like cases, with 67 of 67 the right way; mark met). The marks are our own, and were set beforehand.", "r²SCAN+rVV10's steps are 10% off measured ones in bilayers and 20% in thicker stacks, for BN and dichalcogenides. It puts MoS₂'s above those of WS₂, MoSe₂ and WSe₂, where the one study of all four puts it lowest.", "The LDA has no long-range dispersion. Its binding energies in an early sample of bilayers differ from r²SCAN+rVV10's by 34% (144 cases, mostly below, and 50% at worst).", "Band edges and gaps weren't checked against measurements. These methods' gaps, HSE06's included, are usually under a free layer's quasiparticle gap."], "layers": [{"layer": "WSe₂", "structure": "trigonal prismatic (H)", "r²SCAN+rVV10": {"own_lattice_constant_A": 3.303, "strain_percent": 0.0, "size_of_its_own_step_V": 0.0}}], "each_layer_against_the_one_below": ["parallel", "parallel", "parallel", "antiparallel"], "lattice_constant_A": {"r²SCAN+rVV10": 3.303, "rev-vdW-DF2": 3.299, "optB86b-vdW": 3.297, "LDA": 3.252}, "binding_energy_meV_per_A2": {"r²SCAN+rVV10": 22.04, "LDA": 12.69}, "spacings_from_the_bottom_A": {"r²SCAN+rVV10": [3.278, 3.27, 3.272, 3.266], "rev-vdW-DF2": [3.185, 3.185, 3.186, 3.177], "optB86b-vdW": [3.197, 3.197, 3.198, 3.188], "LDA": [3.079, 3.086, 3.089, 3.065]}, "potential's_step_mV": {"r²SCAN+rVV10": 49.5, "rev-vdW-DF2": 53.4, "optB86b-vdW": 50.9, "LDA": 64.6, "HSE06-D3(BJ)": 46.6}, "methods_agree_on_its_sign": "yes", "polarisation_pC_per_m": {"r²SCAN+rVV10": 0.438, "rev-vdW-DF2": 0.473, "optB86b-vdW": 0.451, "LDA": 0.572, "HSE06-D3(BJ)": 0.413}, "rise_of_the_mean_potential_at_the_atoms_from_each_layer_to_the_next_mV": {"r²SCAN+rVV10": [-38.6, 47.6, 47.8, -6.8], "rev-vdW-DF2": [-40.7, 51.5, 52.4, -9.2], "rev-vdW-DF2 with spin–orbit coupling": [-40.2, 50.8, 51.6, -8.9], "optB86b-vdW": [-39.2, 49.1, 49.9, -8.2], "LDA": [-49.4, 62.6, 64.6, -12.2], "HSE06": [-35.8, 44.9, 45.0, -7.1]}, "electrons_moved_up_across_each_gap_1e12_per_cm2": {"r²SCAN+rVV10": [1.35, -1.46, -1.45, 0.11]}, "gap_eV": {"r²SCAN+rVV10": 1.22, "rev-vdW-DF2": 1.025, "rev-vdW-DF2 with spin–orbit coupling": 0.895, "optB86b-vdW": 1.052, "LDA": 0.933, "HSE06": 1.616}, "valence_and_conduction_edges_against_the_vacuum_above_eV": {"r²SCAN+rVV10": [-5.009, -3.789], "rev-vdW-DF2": [-5.023, -3.998], "rev-vdW-DF2 with spin–orbit coupling": [-4.97, -4.075], "optB86b-vdW": [-4.989, -3.937], "LDA": [-4.985, -4.052], "HSE06": [-5.188, -3.572]}, "their_places": {"r²SCAN+rVV10": ["Γ, with 10%, 41%, 35%, 12% and 2% on the layers from the bottom", "0.53 of the way from Γ to K, with 3%, 8%, 24%, 42% and 23% on the layers from the bottom"], "rev-vdW-DF2 with spin–orbit coupling": ["Γ, with 11%, 44%, 34%, 10% and 1% on the layers from the bottom", "0.56 of the way from Γ to K, with 5%, 12%, 30%, 42% and 10% on the layers from the bottom"], "HSE06": ["Γ, with 10%, 40%, 36%, 13% and 2% on the layers from the bottom", "0.53 of the way from Γ to K, with 3%, 9%, 24%, 41% and 22% on the layers from the bottom"]}, "r²SCAN+rVV10_structure": {"cell_A": [[2.8606, -1.6516, 0.0], [2.8606, 1.6516, 0.0], [0.0, 0.0, 44.0]], "fractional_positions": {"Se": "0.0000 0.0000 0.1617; 0.0000 0.0000 0.2375; 0.3333 0.3333 0.3120; 0.3333 0.3333 0.3878; 0.0000 0.0000 0.4621; 0.0000 0.0000 0.5379; 0.6667 0.6667 0.6123; 0.6667 0.6667 0.6881; 0.0000 0.0000 0.7623; 0.0000 0.0000 0.8381", "W": "0.3333 0.3333 0.1996; 0.6667 0.6667 0.3499; 0.3333 0.3333 0.5001; 0.0000 0.0000 0.6502; 0.6667 0.6667 0.8002"}}, "run_times": ["r²SCAN+rVV10 relaxation in VASP, 3 runs (3 atoms): 64 to 112 s each on 8 vCPUs (AMD EPYC).", "r²SCAN+rVV10 relaxation in VASP (15 atoms): 1,161 s on 16 vCPUs (AMD EPYC).", "r²SCAN+rVV10 single point and bands in VASP (15 atoms): 384 s on 32 vCPUs (AMD EPYC).", "rev-vdW-DF2 relaxation in VASP, 2 runs (3 atoms): 71 to 74 s each on 8 vCPUs (AMD EPYC).", "rev-vdW-DF2 relaxation in VASP (15 atoms): 359 s on 16 vCPUs (Intel Xeon).", "rev-vdW-DF2 single point and bands in VASP (15 atoms): 613 s on 16 vCPUs (AMD EPYC).", "rev-vdW-DF2 single point and bands with spin–orbit coupling in VASP (15 atoms): 882 s on 32 vCPUs (AMD EPYC).", "optB86b-vdW relaxation in VASP, 2 runs (3 atoms): 71 to 81 s each on 8 vCPUs (AMD EPYC, Intel Xeon).", "optB86b-vdW relaxation in VASP (15 atoms): 426 s on 16 vCPUs (AMD EPYC).", "optB86b-vdW single point and bands in VASP (15 atoms): 147 s on 16 vCPUs (Intel Xeon).", "LDA relaxation in VASP, 2 runs (3 atoms): 26 to 29 s each on 8 vCPUs (AMD EPYC).", "LDA relaxation in VASP (15 atoms): 430 s on 16 vCPUs (AMD EPYC).", "LDA single point and bands in VASP (15 atoms): 222 s on 16 vCPUs (AMD EPYC).", "r²SCAN+rVV10 single points with spin in VASP (15 atoms): 1,406 s on 16 vCPUs (AMD EPYC).", "r²SCAN+rVV10 single points of the layers, together and alone, in VASP (15 atoms): 653 s on 16 vCPUs (AMD EPYC).", "HSE06-D3(BJ) single point in VASP (15 atoms): 1,356 s on 32 vCPUs (AMD EPYC)."]}